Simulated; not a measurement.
{"formula": "Na2Cr3Cl8", "space_group": "C2/m", "property": "band gap", "method": {"name": "HSE06, without phonons or spin–orbit coupling", "program": "dft", "known_error": "In our tests on 44 magnetic insulators of 3d metals, HSE06 missed the measured gap, mostly an edge of absorption, by 0.7 eV on average, and was usually too wide."}, "notes": ["Whether the gap is direct is judged in the zone of the magnetic cell, which is twice as large as the crystal's primitive cell and folds its bands.", "Excitations within a partly filled d shell can absorb light far below this gap.", "The remaining notes are on the crystal's structure and ground state.", "r²SCAN+U+rVV10 can choose the wrong magnetic order, or give one to a crystal that really has none."], "values": {"band_gap_eV": 3.28, "gap_type": "direct", "least_direct_gap_eV": 3.28, "sizes_of_the_largest_moments_within_atomic_spheres_μB": {"Cr": 3.46}}, "structure": {"cell": {"a": 13.322, "b": 7.032, "c": 6.72, "beta": 104.84}, "sites": [["Na", "4i", 0.2644, 0, 0.8429], ["Cr", "2a", 0, 0, 0], ["Cr", "4h", 0, 0.2533, 0.5], ["Cl", "4i", 0.112, 0, 0.4336], ["Cl", "4i", 0.3864, 0, 0.5585], ["Cl", "8j", 0.1081, 0.2379, 0.9095]], "relaxed_in": "r²SCAN+U+rVV10 (U = 1 eV on Cr)", "starting_structure": "a calculated one from the Alexandria database"}, "ground_state": {"method": "r²SCAN+U+rVV10", "program": "dft", "energy_above_hull_meV_per_atom": 19, "band_gap_eV": 1.57, "magnetic_order": "antiferromagnetic"}, "run_times": {"this_property": ["HSE06 single point with band energies (26 atoms, 12 k-points, bands at 10 k-points, spin-polarised): 58 s on 32 vCPUs (Intel Xeon)."]}}